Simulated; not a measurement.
{"reaction": "RhCl2 → RhCl + Cl", "what": "Loss of Cl from rhodium dichloride as a radical, in the gas", "about": "Each species is calculated as one uncharged molecule in vacuum, in its lowest form found, whatever its form in a real solid, liquid or vapour. Molecules are chosen to fill series, and some have never been made.", "series": ["Loss of Cl from MCl2 as a radical, in the gas", "Loss of X from RhX2 as a radical, in the gas", "Loss of Cl from RhClₙ as a radical, in the gas"], "method": {"program": "The DFT code, in Gaussian basis sets, with all electrons and scalar relativity (X2C).", "structures": "Shapes, conformers and spins were searched with the learned potential OrbMol-v2. The lowest few of each spin were then relaxed in PBE0-D3(BJ), which also gave the harmonic vibrations. That used x2c-TZVPPall on C and H, and the energies' basis on other atoms.", "energies": "Single points on those structures, each with a search for lower electronic states, in x2c-TZVPPall (quadruple zeta from K on) with added diffuse functions, and with no counterpoise correction. Open shells are unrestricted, and so is a singlet where that lowers it. Each species has the spin that is lowest in ωB97M-V, which is the main method. ωB97M(2) is a double hybrid. Its second-order term can fail badly for a partly filled d shell, above all in the first row.", "CCSD(T)": "On restricted Hartree–Fock orbitals, in x2c-TZVPPall, plus MP2's change on going to x2c-QZVPPall with added diffuse functions. Hf to Hg instead have cc-pwCVTZ-PP and cc-pwCVQZ-PP, with core potentials. The valence is correlated, with any shells just under it, and the rest is frozen. It isn't extrapolated to a complete basis. Where CCSD(T)'s reference wasn't Hartree–Fock's lowest determinant, both runs of MP2 kept that reference, by maximum overlap. ", "thermal_terms": "An ideal gas at 1 bar, of rigid rotors with PBE0-D3(BJ)'s unscaled harmonic vibrations. The entropy of modes under about 100 cm⁻¹ is damped by Grimme's formula. Only one conformer counts, so entropies and free energies of floppy molecules are rough. All the methods share these terms, and the spin–orbit shift.", "charges_and_bond_orders": "Intrinsic charges and spin populations come from the DFT code's own form of intrinsic atomic orbitals, and bond orders are Wiberg–Mayer indices in similar orbitals.", "spin_orbit_coupling": "Its shift is that of self-consistent two-component PBE0, in a triple-zeta basis with spin–orbit core potentials on heavy atoms. A light degenerate radical has its first-order lowering instead, and a free F, Cl or Br atom has its hydride's shift plus that lowering (an atom's from the DFT code's built-in PBE atom)."}, "check_against_measurements": "This reaction counts as unchecked, as the check had too few cases like it. On 30 measured transition metals' bond enthalpies (nearly all to F, Cl or methyl, and none of them to Zr or Hf), ωB97M-V is off by a mean of 18 kJ/mol (4.8%), and passes the marks that were set beforehand.", "check_of_the_search": "Of 139 random reactions that were searched again, with 2.5 times the effort and other random starts, 0 of 263 species and 2 of 32 saddles came out over 4 kJ/mol lower. The largest fall in a barrier was 41 kJ/mol (13%). The reaction enthalpies moved by a mean of 0.1 kJ/mol (0.04%). That leaves out 1 whose repeat hadn't ended.", "doubts": ["RhCl has a degenerate ground state, whose spin–orbit lowering (about 14 kJ/mol to first order) is treated only roughly, and may be missed in part or wholly. Every method shares that error.", "Some of these results are doubtful; see the notes after them."], "products_less_reactants": {"enthalpy_at_298_K_kJ_per_mol": {"ωB97M-V": 301.6, "PBE0-D3(BJ)": 316.5, "r²SCAN-D4": 339.3, "ωB97M(2)": 311.1, "CCSD(T)": 306.7}, "agreement": "The 5 values agree on its sign. They span 38 kJ/mol, or 12% of ωB97M-V's.", "its_parts_kJ_per_mol": {"ωB97M-V electronic energy": 309.0, "spin–orbit shift": -5.4, "PBE0-D3(BJ) zero-point energy": -3.4, "heating to 298 K": 1.4}, "PBE0-D3(BJ)_entropy_at_298_K_J_per_mol_K": 123, "ωB97M-V_Gibbs_energy_at_1_bar_kJ_per_mol": {"298 K": 265, "500 K": 239, "700 K": 212}, "D3(BJ)_dispersion's_part_of_PBE0's_value_kJ_per_mol": 3.6}, "the_broken_bond_in_PBE0-D3(BJ)": {"ligand": "Cl", "distances_Å": {"Rh–Cl": 2.196}, "bond_order": 0.85, "relaxed_force_constant_N_per_m": 240, "ligand's_intrinsic_charge_e": -0.41, "ligand's_Bader_charge_e": -0.45, "electronic_energy_to_part_the_unrelaxed_fragments_kJ_per_mol": 327, "their_relaxation_afterwards_kJ_per_mol": {"the rest": -2, "the ligand": 0}}, "ceilings_on_the_rate": {"method": "A rough ceiling, as no path was searched: the equilibrium constant, times the rate at which the two products would rejoin if every collision of hard spheres 5 Å across did so, and at most kT/h. A barrier to rejoining, a change of spin or the need to line up makes the real rate lower, perhaps by powers of ten. It's the forward rate alone, in the high-pressure limit, so a small molecule at a reactor's pressure can be far slower, and a surface far faster. The rates aren't checked against measurements, and an error of 10 kJ/mol changes one 8-fold at 300 °C. The methods share their entropies, whose error can be tenfold too, and isn't in the spread.", "200 °C": {"log10_of_the_rate_per_s": {"ωB97M-V": -16.9, "PBE0-D3(BJ)": -18.5, "r²SCAN-D4": -21.0, "ωB97M(2)": -17.9, "CCSD(T)": -17.4}, "spread_across_methods_in_powers_of_ten": 4.2, "in_ωB97M-V": {"set_by": "the products' parting", "ΔH_kJ_per_mol": 302, "log10_of_the_prefactor_of_exp(−ΔH/RT)_per_s": 16.4}}, "300 °C": {"log10_of_the_rate_per_s": {"ωB97M-V": -11.0, "PBE0-D3(BJ)": -12.4, "r²SCAN-D4": -14.5, "ωB97M(2)": -11.9, "CCSD(T)": -11.5}, "spread_across_methods_in_powers_of_ten": 3.4, "in_ωB97M-V": {"set_by": "the products' parting", "ΔH_kJ_per_mol": 302, "log10_of_the_prefactor_of_exp(−ΔH/RT)_per_s": 16.5}}, "400 °C": {"log10_of_the_rate_per_s": {"ωB97M-V": -6.9, "PBE0-D3(BJ)": -8.1, "r²SCAN-D4": -9.8, "ωB97M(2)": -7.7, "CCSD(T)": -7.3}, "spread_across_methods_in_powers_of_ten": 2.9, "in_ωB97M-V": {"set_by": "the products' parting", "ΔH_kJ_per_mol": 302, "log10_of_the_prefactor_of_exp(−ΔH/RT)_per_s": 16.5}}}, "species": [{"species": "RhCl2", "name": "rhodium dichloride", "formula": "Cl2Rh", "spin": "quartet", "⟨S²⟩_in_ωB97M-V": 3.759, "spins_tried": ["doublet", "quartet"], "electronic_energies_of_other_low_spins_over_this_one_kJ_per_mol": {"broken-symmetry doublet (a mixture of spins, with ⟨S²⟩ = 1.76 in ωB97M-V)": {"ωB97M-V": 43.3, "PBE0-D3(BJ)": 33.1, "r²SCAN-D4": 23.0, "ωB97M(2)": 42.3}}, "starts_relaxed": {"by the learned potential": 18, "by DFT, until clearly higher": 7}, "in_PBE0-D3(BJ)": {"bonds_to_the_centre": [{"ligand": "Cl", "count": 2, "distances_Å": {"Rh–Cl": 2.196}, "bond_order": 0.85, "relaxed_force_constant_N_per_m": 240, "ligand's_intrinsic_charge_e": -0.41}], "angles_degrees": {"Cl–Rh–Cl": [180]}, "centre's_charge_e": {"intrinsic": 0.83, "Bader": 0.91}, "centre's_intrinsic_spin_population": 2.4, "dipole_moment_D": 0.0, "highest_filled_level_eV": -8.35, "orbital_gap_eV": 3.57, "zero_point_energy_kJ_per_mol": 5.5, "entropy_at_298_K_J_per_mol_K": 294, "strongest_harmonic_infrared_bands_[cm⁻¹,km/mol]": [[434, 153]], "atoms_Å": "Rh 0.000 0.000 0.000; Cl -1.854 0.440 1.090; Cl 1.854 -0.440 -1.090"}}, {"species": "RhCl", "name": "rhodium monochloride", "formula": "ClRh", "spin": "triplet", "⟨S²⟩_in_ωB97M-V": 2.003, "spins_tried": ["singlet", "triplet", "quintet"], "electronic_energies_of_other_low_spins_over_this_one_kJ_per_mol": {"broken-symmetry singlet (a mixture of spins, with ⟨S²⟩ = 0.87 in ωB97M-V)": {"ωB97M-V": 24.2, "PBE0-D3(BJ)": 27.8, "r²SCAN-D4": 34.1, "ωB97M(2)": 26.7}}, "starts_relaxed": {"by the learned potential": 26, "by DFT, until clearly higher": 3}, "in_PBE0-D3(BJ)": {"bonds_to_the_centre": [{"ligand": "Cl", "count": 1, "distances_Å": {"Rh–Cl": 2.256}, "bond_order": 0.77, "relaxed_force_constant_N_per_m": 198, "ligand's_intrinsic_charge_e": -0.54}], "centre's_charge_e": {"intrinsic": 0.54, "Bader": 0.55}, "centre's_intrinsic_spin_population": 1.95, "dipole_moment_D": 5.04, "highest_filled_level_eV": -6.71, "orbital_gap_eV": 3.44, "zero_point_energy_kJ_per_mol": 2.1, "entropy_at_298_K_J_per_mol_K": 251, "strongest_harmonic_infrared_bands_[cm⁻¹,km/mol]": [[357, 28]], "atoms_Å": "Rh 0.000 0.000 0.000; Cl -1.455 -1.670 -0.430"}}, {"species": "Cl", "name": "chlorine atom", "formula": "Cl", "smiles": "[Cl]", "spin": "doublet", "⟨S²⟩_in_ωB97M-V": 0.752}], "notes_on_the_results": {"doubts": ["The DFT code warned of RhCl2 in CCSD(T) (reference not lowest), so that method's value is less sure."]}, "run_times": ["search over shapes, conformers and spins, with the learned potential OrbMol-v2, 2 runs (2 to 3 atoms): 11 to 15 s each on 4 vCPUs (AMD EPYC, Intel Xeon).", "PBE0-D3(BJ) relaxations and vibrations, in the DFT code, 3 runs (1 to 3 atoms): 5 to 803 s each on 4 vCPUs (AMD EPYC, Intel Xeon).", "single points in four functionals, with PBE0's charges and bond orders, in the DFT code, 5 runs (1 to 3 atoms): 7 to 103 s each on 4 vCPUs (AMD EPYC, Intel Xeon).", "PBE0 single points without and with spin–orbit coupling, in the DFT code, 3 runs (2 to 3 atoms): 3 to 30 s each on 4 vCPUs (AMD EPYC).", "CCSD(T) in a triple-zeta basis, and MP2 in a quadruple-zeta one, in the DFT code, 2 runs (3 atoms): 69 to 96 s each on 8 vCPUs (AMD EPYC, Intel Xeon).", "CCSD(T) in a triple-zeta basis, and MP2 in a quadruple-zeta one, in the DFT code, 2 runs (1 to 2 atoms): 4 to 77 s each on 4 vCPUs (AMD EPYC).", "PBE0-D3(BJ) single points of the two unrelaxed fragments, in the DFT code (2 atoms): 10 s on 4 vCPUs (AMD EPYC)."]}